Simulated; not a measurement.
{"formula": "LiSbTe3O12", "space_group": "P2", "property": "refractive index and optical absorption", "method": {"name": "r²SCAN by independent particles, moved to HSE06's gap, without excitons, local fields, phonons or spin–orbit coupling", "program": "dft", "known_error": "In our tests on 54 crystals with direct gaps over 1.2 eV, it missed the refractive index measured below the gap by 3% on average, while Abbe numbers were about a quarter too high, and absorption near the edge was often only half the measured."}, "notes": ["If p, d or f levels of Sb and Te form a band edge, spin–orbit coupling mixes them, which can brighten a weak or forbidden transition, though not one that parity forbids, and can shrink the spread between polarisations.", "The onsets share the error of HSE06's gap. In our tests on 31 oxides and halides of Zn, Cd, Ga, In, Ge, Sn or Sb, HSE06's gap was nearly always narrower than the measured one, by 0.55 eV on average.", "The remaining notes are on the crystal's structure and ground state.", "The gap in r²SCAN is typically 20 to 30% too narrow, by our tests."], "structure": {"cell": {"a": 4.819, "b": 8.416, "c": 5.175, "beta": 90.2}, "sites": [["Li", "1a", 0, -0.0061, 0], ["Sb", "1d", 0.5, 0.1011, 0.5], ["Te", "1a", 0, 0.5968, 0], ["Te", "1b", 0, 0.7824, 0.5], ["Te", "1c", 0.5, 0.2858, 0], ["O", "2e", 0.2068, 0.771, 0.8216], ["O", "2e", 0.2104, 0.6176, 0.3164], ["O", "2e", 0.239, 0.9404, 0.3571], ["O", "2e", 0.2535, 0.4471, 0.8611], ["O", "2e", 0.2815, 0.1213, 0.8232], ["O", "2e", 0.2879, 0.2686, 0.3062]], "relaxed_in": "r²SCAN", "starting_structure": "a calculated one from the Materials Project"}, "values": {"refractive_index_at_long_wavelengths": 1.9, "electronic_permittivity": 3.6, "refractive_index_at_589_nm": 1.94, "refractive_index_at_589_nm_by_polarisation": {"nearly perpendicular to the bc plane": 1.89, "along b": 1.94, "at 7° from c": 1.97}, "birefringence_at_long_wavelengths": 0.082, "birefringence_at_589_nm": 0.083, "abbe_number": 33, "onset_of_direct_absorption_at_1_per_μm_eV": 4.05, "onset_above_band_gap_eV": 0.58, "onset_of_direct_absorption_at_10_per_μm_eV": 4.83, "direct_absorption_at_589_nm_per_μm": 0, "efficiency_of_an_ideal_solar_cell_0.5_μm_thick_by_direct_absorption_percent": 0.0}, "ground_state": {"method": "r²SCAN", "program": "dft", "energy_above_hull_meV_per_atom": 17, "magnetic_order": "none"}, "notes_on_the_results": {"notes": ["Every transition is moved up by 1.11 eV, which makes the least direct gap 3.47 eV, as in HSE06. That is also its band gap.", "The transition across r²SCAN's least direct gap, at Γ, is forbidden or nearly so: its Kane energy 2|p|²/m is under 0.01 eV. The first transition at that point whose mean Kane energy is 1 eV or more lies 1.20 eV higher.", "Direct absorption that is under 1 per μm, but can still matter in a thick piece, begins at the least direct gap of 3.47 eV.", "Some polarisation reaches 1 per μm at 3.99 eV, and at 4.45 eV all of them do, a spread of 0.47 eV. The first polarisation lies at 22° from a and the last along c, 68° apart.", "Up to 10 eV, the mean ε₂, smoothed by 0.1 eV, has a peak of 2.0 at 5.9 eV."]}, "run_times": {"this_property": ["HSE06 single point (17 atoms, 48 k-points): 13 s on 16 vCPUs (Intel Xeon 6975P-C).", "r²SCAN single point with independent-particle optics (17 atoms, 72 k-points, 117 bands, k·p interpolation between the k-points): 2.2 min on 4 vCPUs (Intel Xeon).", "r²SCAN single point with independent-particle optics (17 atoms, 72 k-points, 1 k-point for the optics, 24 empty bands): 62 s on 4 vCPUs (Intel Xeon).", "Together these used 16 vCPU-minutes."]}}